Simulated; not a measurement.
{"formula": "CeCo2Al8", "space_group": "Pbam", "property": "plasma frequency and Fermi velocity", "method": {"name": "r²SCAN", "program": "The DFT code and BoltzTraP2 26.3.1", "known_error": "In our tests on 28 metals, its plasma frequencies missed the measured ones by 13% in the median and were mostly too high, most of all in the magnets Fe and FeSn, at 1.7 and 2.6 times the measured."}, "notes": ["BoltzTraP2 interpolated the bands from 1344 irreducible k-points. The sums over the Fermi surface are at 300 K, without spin–orbit coupling. The plasma frequency is Drude's, unscreened. All electrons are taken to have one mean free path λ, which isn't calculated. Correlations that make electrons heavier are left out.", "These are the figures of the magnetic order that is given, and can change much with that order.", "Where Ce's 4f states lie at the Fermi level, their correlation can make the real velocity and plasma frequency far lower.", "The remaining notes are on the crystal's structure and ground state.", "r²SCAN leaves the 4f electron of trivalent Ce at the Fermi level, which can make an insulator a metal. A partly filled 4f shell has several states in r²SCAN, and a calculation can end in one that is up to 0.1 eV per atom above the lowest.", "r²SCAN can give a metal moments that are too large, or that the real one lacks, and can choose the wrong order."], "caution": "The crystal's structure or ground state is in some doubt; see the notes after the results.", "values": {"plasma_frequency_eV": 1.51, "rms_fermi_velocity_1e5_m_per_s": 1.86, "resistivity_times_mean_free_path_1e-16_ohm_m2": 43.9, "lowest_plasma_frequency_eV": 1.19, "highest_plasma_frequency_eV": 1.86, "resistivity_times_mean_free_path_along_best_axis_1e-16_ohm_m2": 31.9, "resistivity_times_mean_free_path_along_worst_axis_1e-16_ohm_m2": 63.1}, "structure": {"cell": {"a": 12.369, "b": 14.273, "c": 3.985}, "sites": [["Ce", "4g", 0.1592, 0.1814, 0], ["Co", "4g", 0.0347, 0.5947, 0], ["Co", "4g", 0.1512, 0.9033, 0], ["Al", "2a", 0, 0, 0], ["Al", "2d", 0, 0.5, 0.5], ["Al", "4g", 0.0955, 0.7473, 0], ["Al", "4g", 0.1595, 0.4559, 0], ["Al", "4h", 0.0257, 0.8683, 0.5], ["Al", "4h", 0.0474, 0.3212, 0.5], ["Al", "4h", 0.1587, 0.6207, 0.5], ["Al", "4h", 0.1688, 0.0079, 0.5], ["Al", "4h", 0.2354, 0.8278, 0.5]], "relaxed_in": "r²SCAN", "starting_structure": "a measured one from the Crystallography Open Database"}, "ground_state": {"method": "r²SCAN", "program": "dft", "energy_above_hull_meV_per_atom": 0, "magnetic_order": "antiferromagnetic", "kind_of_order_is_decided_in_this_method": false}, "notes_on_the_results": {"notes": ["The plasma frequency is 1.86 eV along c, 1.41 along b and 1.19 along a, with a root mean square of 1.51. On their own k-mesh, these sums have 0.40 states per eV and atom at the Fermi level.", "The resistivity times λ is 31.9 × 10⁻¹⁶ Ω m² along c, 47.4 along b and 63.1 along a, with a harmonic mean of 43.9.", "The remaining notes are on the crystal's structure and ground state.", "The magnetic order is undecided, since the states that were compared may fill their orbitals differently."]}, "run_times": {"this_property": ["r²SCAN single point with band energies, 33 runs (88 atoms, 72 k-points, spin-polarised): from 2.5 min (bands at 18 k-points) to 10 min (bands at 150 k-points) on 16 vCPUs (AMD EPYC), summing to 4.0 h.", "BoltzTraP2, band interpolation and Boltzmann transport, 6 runs (88 atoms): from 3 s (48 bands, 18 irreducible k-points) to 21 s (52 bands, 1,344 irreducible k-points) on 4 vCPUs (Intel Xeon), summing to 44 s.", "Together these used 64 vCPU-hours."]}}